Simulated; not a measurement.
{"material": "amorphous SiO₂/largely crystalline HfO₂ with an oxide layer of 75% Ge and 25% Sc", "family": "dipole layers between amorphous silica and largely crystalline hafnia", "design": {"dopant": "Ge", "codopant": "Sc", "share": 25}, "added_cations_1e14_per_cm2": {"Ge": 5.44, "Sc": 1.81}, "method": "Learned potentials made this structure. NEP89 quenched the two films, and PET-MAD relaxed them, and then, with every mass set to 25 u, melted the middle of the stack at 5000 K, held it at 3200 K for 4.5 ps, cooled it to 1400 K in 9 ps and then to 100 K, and relaxed it. r²SCAN at 500 eV (PAW, Γ point, dipole correction) then relaxed it for up to 12 steps, towards 0.12 eV/Å. Atoms tagged 0 stayed where the potentials put them, and those tagged 2 moved as one body. The undoped stacks' and crystalline oxides' values were calculated beforehand in the DFT code, with the same PAW files. A threshold shift is the vacuum step of a blank, which is the same stack with a layer of HfO₂, less this stack's.", "check_against_measurements": "This method missed its check: for six elements, differences between mean shifts were 0.32 V off, where 0.25 was allowed and predicting no change gives 0.44. That supports a large change's direction, and not its size. The other quantities are unchecked. No measured shift was compared for Ge. Measured with Sc alone, in other stacks: −0.05 V for a whole film of its oxide, with fixed charge taken out (Adachi et al., ECS Transactions 11(4), 157, 2007).", "limits": "There is no silicon channel, gate metal or fixed charge, and the layer was put at the interface by hand. The potentials have no explicit long-range electrostatics. PET-MAD's energies favour large dipoles more than r²SCAN's do, so it probably exaggerates differences between layers. The slab's free faces can set its gap. The melt's height is fixed by an assumed volume for each oxide, which the added thickness mostly repeats.", "note": "This is one small glass. Its step scatters from glass to glass by 0.6 to 1.2 V, depending on the layer, so only the mean of many is a prediction. A state's shares are as the DFT code divides it among the atoms, and another division would give other shares.", "zero_of_the_shifts": "The blank only adds HfO₂ to HfO₂, which should shift nothing, yet its vacuum step lies 0.26 ± 0.05 V from that of the stack with no layer, for an unknown cause. So the zero of these shifts is unsure by about that much, and those from the blank were mostly more negative than the measured ones. This layer's mean shift is negative from the blank and positive from the stack with no layer, so the calculation doesn't show which way it moves a threshold.", "threshold_shift_of_all_cells_V": {"mean": -0.176, "standard_error": 0.079, "cells": 125, "mean_from_the_stack_with_no_layer": 0.093}, "r2SCAN": {"vacuum_step_hafnia_less_silica_eV": -0.945, "slab_gap_eV": 3.849, "highest_filled_state_shares": {"O": 0.95, "Si": 0.0, "Hf": 0.05, "Ge": 0.0, "Sc": 0.0}, "lowest_empty_state_shares": {"O": 0.54, "Si": 0.03, "Hf": 0.24, "Ge": 0.17, "Sc": 0.03}, "threshold_shift_V": -0.443, "largest_force_left_eV_per_angstrom": 0.068, "dopants": {"Ge": {"effective_coordination_number": 3.98, "oxygen_bond_angstrom": 1.749, "share_of_its_oxygens_on_Si": 0.43, "share_of_its_oxygens_on_Hf": 0.43}, "Sc": {"effective_coordination_number": 4.44, "oxygen_bond_angstrom": 2.049, "share_of_its_oxygens_on_Si": 0.4, "share_of_its_oxygens_on_Hf": 0.6}}, "Si_O_Si_bridges": 41, "oxygens_on_one_Si": 14, "O_O_bonds": 0}, "structure_from_the_learned_potentials": {"cell_angstrom": [10.5, 10.5, 29.0], "elements": "O O O Si O O Si Si O O O O O O Si O O Si Si O O O Si O O Si Si Si Si O O O Si Si O O O O O O O O O Si O Si O O O O O O Si Si Si O Si O Si O Si O O Si O Si Si O O O O O O O Hf O O O Hf O O O Hf O O O O Hf Hf Hf O Hf Hf Hf O Hf Hf O Hf O Hf Hf O O O Hf Hf O O O O O Hf O O O Hf O O O Hf Hf O Hf O Hf Hf O O O O O O O O O Hf O O O O O O O O Ge O O O Ge O Ge O Ge O O Sc O O O O O O Ge O Ge Sc", "tags": "00101011101100111000011000001111010101111000110011001100011111110000110021212221121112122211212111211121221221111212221222212111111222112222121211111111111111111111111", "positions_angstrom": [[1.993, 1.491, 8.872], [4.124, 2.274, 7.475], [2.348, 9.644, 12.453], [9.264, 4.665, 5.95], [8.666, 9.04, 10.074], [5.684, 2.677, 5.443], [4.63, 10.028, 9.614], [4.113, 4.51, 10.813], [10.424, 0.05, 11.251], [8.797, 4.752, 7.505], [2.792, 2.002, 12.202], [1.108, 5.783, 9.64], [2.145, 7.383, 7.935], [10.11, 0.345, 8.627], [6.557, 6.07, 9.828], [4.577, 6.212, 15.065], [3.593, 3.714, 9.522], [0.971, 0.713, 7.864], [4.201, 2.12, 5.869], [4.209, 0.537, 5.507], [8.827, 8.846, 5.96], [4.947, 3.36, 11.614], [10.099, 9.745, 9.888], [0.707, 1.694, 6.581], [6.186, 9.282, 5.939], [2.077, 8.446, 6.702], [9.853, 7.606, 6.27], [4.667, 9.713, 6.328], [4.359, 1.836, 11.782], [4.157, 7.749, 12.785], [7.847, 5.955, 10.848], [6.604, 4.79, 8.832], [0.854, 7.152, 8.899], [8.882, 4.735, 11.208], [7.365, 2.613, 7.574], [5.082, 5.813, 10.546], [4.688, 10.034, 7.916], [3.68, 8.88, 10.332], [5.737, 8.573, 14.691], [0.679, 8.531, 9.784], [5.25, 1.23, 13.023], [10.065, 7.369, 7.896], [2.804, 2.816, 5.296], [7.881, 3.848, 8.492], [4.364, 0.961, 10.4], [8.19, 3.951, 14.164], [1.689, 9.894, 7.307], [1.978, 3.761, 7.573], [10.405, 5.189, 11.672], [6.765, 7.492, 9.029], [3.549, 8.567, 6.027], [7.71, 10.076, 7.963], [3.048, 8.342, 11.772], [1.389, 5.736, 11.247], [2.926, 2.761, 8.442], [8.186, 3.61, 5.277], [1.425, 3.113, 6.188], [6.154, 9.751, 10.058], [10.153, 7.731, 14.75], [7.173, 9.059, 17.314], [7.317, 9.047, 9.208], [1.549, 3.642, 14.344], [7.368, 2.553, 14.379], [4.408, 7.698, 14.415], [9.304, 6.249, 5.534], [7.235, 2.443, 5.952], [7.643, 9.903, 6.353], [7.726, 0.898, 5.661], [8.726, 3.695, 9.921], [2.719, 4.878, 11.587], [0.268, 4.088, 5.617], [0.856, 7.983, 5.718], [8.315, 4.84, 23.67], [9.834, 8.638, 20.125], [1.771, 3.088, 23.294], [9.284, 6.109, 17.305], [8.313, 1.341, 23.666], [0.3, 10.089, 21.909], [9.686, 8.338, 22.196], [4.508, 1.447, 20.008], [9.795, 9.956, 18.119], [0.298, 3.09, 21.907], [5.747, 7.829, 18.36], [5.947, 0.957, 15.879], [4.644, 3.545, 17.977], [3.022, 10.096, 21.711], [1.094, 6.946, 18.938], [1.772, 10.089, 23.296], [1.772, 6.587, 23.29], [7.022, 6.588, 23.298], [2.177, 3.266, 17.027], [3.289, 3.048, 19.437], [4.438, 8.34, 22.193], [0.615, 10.289, 19.686], [3.066, 8.34, 23.662], [7.952, 9.814, 19.206], [9.562, 6.711, 19.246], [4.285, 8.945, 17.514], [7.018, 3.088, 23.295], [10.057, 3.251, 17.579], [5.809, 1.853, 17.779], [0.743, 4.523, 15.937], [0.623, 1.339, 23.722], [10.297, 8.716, 13.471], [3.066, 4.838, 23.661], [9.686, 1.339, 22.195], [0.093, 3.129, 19.459], [5.875, 8.342, 23.723], [5.548, 3.087, 21.905], [3.075, 8.309, 15.152], [9.719, 1.275, 20.071], [1.089, 0.752, 16.701], [3.901, 10.052, 19.243], [3.024, 6.59, 21.707], [2.045, 9.392, 18.634], [5.55, 6.59, 21.908], [4.433, 1.338, 22.195], [0.625, 4.841, 23.72], [6.529, 6.353, 17.048], [8.274, 10.089, 21.712], [7.021, 10.089, 23.295], [9.684, 4.839, 22.195], [8.316, 8.339, 23.668], [5.165, 4.867, 16.416], [0.625, 8.336, 23.721], [2.84, 6.232, 19.653], [2.511, 7.824, 16.951], [7.657, 7.704, 19.275], [4.815, 3.493, 15.004], [1.729, 4.372, 19.537], [1.67, 1.632, 19.543], [8.272, 6.589, 21.712], [0.3, 6.588, 21.901], [5.874, 4.838, 23.72], [5.942, 9.839, 19.282], [4.178, 4.785, 20.137], [4.437, 4.838, 22.191], [5.872, 1.338, 23.721], [3.019, 3.084, 21.708], [3.064, 1.34, 23.671], [9.635, 4.865, 20.027], [8.27, 3.092, 21.711], [3.139, 1.372, 14.922], [5.552, 10.09, 21.902], [3.769, 1.085, 17.698], [8.036, 6.388, 16.116], [8.356, 4.074, 12.583], [1.864, 6.019, 16.5], [8.53, 7.87, 15.211], [2.009, 2.098, 13.745], [7.633, 1.209, 18.248], [0.687, 10.044, 12.723], [9.441, 3.642, 15.138], [5.655, 2.076, 14.51], [10.433, 6.179, 14.709], [0.449, 8.564, 16.007], [7.07, 9.648, 15.519], [1.841, 7.228, 11.691], [0.645, 0.966, 13.74], [8.914, 0.369, 15.672], [4.213, 8.08, 20.005], [4.012, 6.449, 17.941], [6.838, 3.378, 16.918], [10.288, 10.17, 16.453], [7.453, 5.256, 14.871], [2.57, 1.653, 16.55], [8.539, 2.353, 16.564]]}, "structure_after_r2SCAN": {"cell_angstrom": [10.5, 10.5, 29.0], "elements": "O O O Si O O Si Si O O O O O O Si O O Si Si O O O Si O O Si Si Si Si O O O Si Si O O O O O O O O O Si O Si O O O O O O Si Si Si O Si O Si O Si O O Si O Si Si O O O O O O O Hf O O O Hf O O O Hf O O O O Hf Hf Hf O Hf Hf Hf O Hf Hf O Hf O Hf Hf O O O Hf Hf O O O O O Hf O O O Hf O O O Hf Hf O Hf O Hf Hf O O O O O O O O O Hf O O O O O O O O Ge O O O Ge O Ge O Ge O O Sc O O O O O O Ge O Ge Sc", "tags": "00101011101100111000011000001111010101111000110011001100011111110000110021212221121112122211212111211121221221111212221222212111111222112222121211111111111111111111111", "positions_angstrom": [[1.993, 1.491, 8.872], [4.124, 2.274, 7.475], [2.304, 9.622, 12.398], [9.264, 4.665, 5.95], [8.652, 9.019, 10.056], [5.684, 2.677, 5.443], [4.617, 10.02, 9.597], [4.106, 4.499, 10.817], [10.385, 0.055, 11.221], [8.797, 4.752, 7.505], [2.711, 1.988, 12.12], [1.095, 5.77, 9.619], [2.145, 7.383, 7.935], [10.11, 0.345, 8.627], [6.549, 6.066, 9.818], [4.491, 6.122, 14.928], [3.594, 3.718, 9.514], [0.971, 0.713, 7.864], [4.201, 2.12, 5.869], [4.209, 0.537, 5.507], [8.827, 8.846, 5.96], [4.904, 3.324, 11.614], [10.078, 9.736, 9.87], [0.707, 1.694, 6.581], [6.186, 9.282, 5.939], [2.077, 8.446, 6.702], [9.853, 7.606, 6.27], [4.667, 9.713, 6.328], [4.284, 1.806, 11.734], [4.13, 7.713, 12.69], [7.856, 5.952, 10.813], [6.606, 4.794, 8.814], [0.854, 7.152, 8.899], [8.875, 4.722, 11.176], [7.365, 2.613, 7.574], [5.088, 5.787, 10.547], [4.688, 10.034, 7.916], [3.658, 8.869, 10.286], [5.652, 8.483, 14.639], [0.671, 8.532, 9.776], [5.15, 1.154, 12.958], [10.065, 7.369, 7.896], [2.804, 2.816, 5.296], [7.881, 3.848, 8.492], [4.32, 0.956, 10.344], [8.095, 3.901, 14.077], [1.689, 9.894, 7.307], [1.978, 3.761, 7.573], [10.392, 5.16, 11.646], [6.732, 7.495, 9.027], [3.549, 8.567, 6.027], [7.71, 10.076, 7.963], [3.012, 8.329, 11.715], [1.372, 5.712, 11.228], [2.926, 2.761, 8.442], [8.186, 3.61, 5.277], [1.425, 3.113, 6.188], [6.142, 9.758, 10.057], [10.058, 7.678, 14.645], [7.067, 9.028, 17.186], [7.298, 9.046, 9.205], [1.436, 3.601, 14.248], [7.26, 2.511, 14.257], [4.334, 7.618, 14.322], [9.304, 6.249, 5.534], [7.235, 2.443, 5.952], [7.643, 9.903, 6.353], [7.726, 0.898, 5.661], [8.727, 3.677, 9.897], [2.706, 4.867, 11.574], [0.268, 4.088, 5.617], [0.856, 7.983, 5.718], [8.193, 4.795, 23.535], [9.717, 8.598, 19.992], [1.649, 3.042, 23.159], [9.167, 6.061, 17.199], [8.191, 1.296, 23.53], [0.177, 10.044, 21.774], [9.564, 8.293, 22.06], [4.39, 1.408, 19.886], [9.68, 9.899, 17.977], [0.175, 3.045, 21.772], [5.64, 7.793, 18.22], [5.859, 0.909, 15.783], [4.547, 3.498, 17.858], [2.9, 10.05, 21.576], [0.966, 6.893, 18.831], [1.65, 10.043, 23.161], [1.65, 6.542, 23.155], [6.9, 6.543, 23.163], [2.074, 3.215, 16.941], [3.167, 3.003, 19.298], [4.316, 8.295, 22.057], [0.493, 10.245, 19.55], [2.944, 8.295, 23.527], [7.842, 9.779, 19.074], [9.445, 6.667, 19.132], [4.179, 8.907, 17.388], [6.896, 3.043, 23.16], [9.953, 3.213, 17.479], [5.712, 1.804, 17.679], [0.638, 4.477, 15.859], [0.501, 1.294, 23.587], [10.229, 8.65, 13.356], [2.944, 4.793, 23.525], [9.563, 1.293, 22.06], [-0.023, 3.085, 19.358], [5.752, 8.297, 23.587], [5.426, 3.042, 21.769], [2.982, 8.218, 15.03], [9.593, 1.219, 19.932], [0.981, 0.714, 16.617], [3.79, 10.007, 19.124], [2.902, 6.545, 21.571], [1.938, 9.35, 18.511], [5.428, 6.545, 21.773], [4.311, 1.293, 22.06], [0.503, 4.796, 23.585], [6.426, 6.315, 16.92], [8.151, 10.044, 21.576], [6.899, 10.044, 23.159], [9.562, 4.794, 22.06], [8.194, 8.293, 23.533], [5.069, 4.811, 16.313], [0.503, 8.291, 23.586], [2.729, 6.18, 19.525], [2.411, 7.785, 16.835], [7.536, 7.68, 19.15], [4.708, 3.43, 14.915], [1.612, 4.327, 19.414], [1.549, 1.586, 19.422], [8.15, 6.544, 21.577], [0.178, 6.543, 21.765], [5.751, 4.793, 23.584], [5.829, 9.833, 19.136], [4.059, 4.741, 20.004], [4.315, 4.793, 22.055], [5.75, 1.293, 23.586], [2.897, 3.039, 21.572], [2.942, 1.295, 23.535], [9.521, 4.82, 19.898], [8.148, 3.047, 21.575], [3.046, 1.327, 14.827], [5.43, 10.044, 21.767], [3.676, 1.044, 17.577], [7.935, 6.345, 15.995], [8.311, 4.031, 12.508], [1.748, 5.972, 16.406], [8.438, 7.827, 15.099], [1.92, 2.065, 13.661], [7.548, 1.171, 18.114], [0.636, 9.997, 12.676], [9.336, 3.594, 15.056], [5.561, 2.025, 14.426], [10.328, 6.127, 14.613], [0.358, 8.529, 15.882], [6.988, 9.61, 15.391], [1.806, 7.214, 11.646], [0.577, 0.91, 13.695], [8.821, 0.327, 15.538], [4.11, 8.035, 19.876], [3.896, 6.415, 17.806], [6.747, 3.329, 16.808], [10.191, 10.131, 16.319], [7.35, 5.21, 14.758], [2.465, 1.606, 16.447], [8.444, 2.301, 16.471]]}, "run_times": ["melt and quench of 2 cells with the learned potential PET-MAD, 64 runs (167 atoms): 2,068 to 11,118 s each on 4 vCPUs (AMD EPYC, Intel Xeon).", "r²SCAN relaxation, 128 runs (167 atoms): 99 to 1,210 s each on 16 vCPUs (AMD EPYC, Intel Xeon).", "HSE06 single point, 4 runs (167 atoms): 429 to 736 s each on 16 vCPUs (AMD EPYC)."]}